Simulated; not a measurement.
{"formula": "CH2HgN5", "space_group": "P2_1/c", "property": "phonon spectrum", "method": {"name": "harmonic phonons by finite displacements in r²SCAN+rVV10", "program": "The DFT code for the forces and phonopy 4.13 for the interpolation, with our own scripts for the force constants and sums", "known_error": "In our tests of r²SCAN on insulators without moments, the highest optical frequency at Γ, without any longitudinal shift, was typically 1.3% from the measured one (91 crystals) and the entropy at 298 K 1.2% (62), with nine in ten within about 6 and 4%, but one soft polar mode was 30% too low."}, "notes": ["The force constants are from frozen waves at 8 distinct wavevectors, on a superlattice that is at least 10 Å across. One further wave was calculated apart, and the interpolation doesn't use it.", "The LO–TO splitting is from Born charges and ε∞ found by perturbation theory with r²SCAN.", "The optical frequencies at Γ are without the shift of the longitudinal modes.", "The sums over the modes are given whether or not the crystal survives to each temperature, and leave out anharmonicity and thermal expansion.", "An instability between the calculated wavevectors could be missed, as could a weak one to a uniform strain.", "The Debye temperature is that of a Debye spectrum with the same mean frequency, and can lie far from the usual one, which rests on the sound waves.", "Wavevectors q are in the reciprocal axes of the conventional cell.", "The values leave out spin–orbit coupling.", "The remaining notes are on the crystal's structure and ground state.", "The gap in r²SCAN+rVV10 is typically 20 to 30% too narrow, by our tests."], "caution": "Some of these results are doubtful; see the notes after them.", "values": {"has_imaginary_modes": null, "highest_frequency_cm-1": 3513, "optical_frequencies_at_gamma_cm-1": [21, 24, 32, 46, 54, 55, 65, 72, 74, 88, 90, 93, 99, 107, 108, 152, 154, 156, 159, 166, 169, 174, 176, 176, 178, 182, 182, 188, 197, 201, 219, 234, 253, 363, 367, 370, 373, 458, 459, 466, 471, 573, 580, 592, 594, 700, 706, 716, 717, 718, 721, 727, 729, 750, 750, 752, 753, 767, 767, 770, 772, 1023, 1025, 1029, 1030, 1104, 1107, 1109, 1114, 1114, 1116, 1116, 1116, 1146, 1152, 1153, 1159, 1161, 1163, 1171, 1172, 1287, 1287, 1291, 1291, 1468, 1470, 1470, 1471, 1555, 1556, 1568, 1579, 1660, 1663, 1669, 1670, 3313, 3313, 3322, 3324, 3503, 3504, 3504, 3510], "highest_longitudinal_frequency_at_gamma_cm-1": 3513, "frequencies_at_zone_boundary_cm-1": {"q = (0, 1/2, 0)": [12, 12, 17, 17, 40, 40, 44, 44, 61, 61, 69, 69, 90, 90, 99, 99, 106, 106, 153, 153, 160, 160, 164, 164, 175, 175, 180, 180, 185, 185, 190, 190, 214, 214, 248, 248, 365, 365, 372, 372, 461, 461, 468, 468, 578, 578, 593, 593, 707, 707, 718, 718, 719, 719, 729, 729, 750, 750, 753, 753, 768, 768, 772, 772, 1024, 1024, 1030, 1030, 1105, 1105, 1114, 1114, 1115, 1115, 1116, 1116, 1150, 1150, 1156, 1156, 1162, 1162, 1172, 1172, 1287, 1287, 1291, 1291, 1470, 1470, 1470, 1470, 1556, 1556, 1579, 1579, 1664, 1664, 1670, 1670, 3313, 3313, 3323, 3323, 3503, 3503, 3510, 3510], "q = (0, 1/2, 1/2)": [20, 20, 34, 34, 44, 44, 52, 52, 68, 68, 94, 94, 101, 101, 107, 107, 108, 108, 146, 146, 146, 146, 164, 164, 173, 173, 180, 180, 185, 185, 191, 191, 203, 203, 244, 244, 367, 367, 369, 369, 462, 462, 467, 467, 587, 587, 588, 588, 706, 706, 715, 715, 724, 724, 728, 728, 752, 752, 753, 753, 769, 769, 770, 770, 1026, 1026, 1028, 1028, 1107, 1107, 1112, 1112, 1116, 1116, 1116, 1116, 1152, 1152, 1152, 1152, 1166, 1166, 1167, 1167, 1289, 1289, 1289, 1289, 1468, 1468, 1472, 1472, 1563, 1563, 1565, 1565, 1662, 1662, 1669, 1669, 3321, 3321, 3324, 3324, 3503, 3503, 3507, 3507], "q = (1/2, 0, 0)": [23, 25, 34, 35, 37, 43, 51, 58, 63, 67, 85, 86, 93, 94, 107, 108, 112, 124, 136, 139, 160, 166, 167, 168, 172, 172, 176, 178, 186, 189, 192, 194, 200, 220, 234, 250, 361, 362, 364, 366, 456, 458, 465, 469, 571, 573, 578, 586, 712, 713, 715, 717, 718, 720, 737, 742, 750, 750, 753, 753, 771, 774, 777, 780, 1025, 1027, 1028, 1029, 1106, 1107, 1110, 1115, 1116, 1116, 1118, 1118, 1148, 1151, 1154, 1158, 1165, 1166, 1169, 1169, 1288, 1289, 1291, 1291, 1466, 1470, 1470, 1470, 1565, 1566, 1569, 1572, 1660, 1664, 1669, 1677, 3313, 3314, 3327, 3329, 3502, 3504, 3505, 3506], "q = (0, 0, 1/2)": [27, 27, 34, 34, 46, 46, 58, 58, 60, 60, 94, 94, 99, 99, 107, 107, 110, 110, 141, 141, 151, 151, 162, 162, 172, 172, 176, 176, 187, 187, 190, 190, 212, 212, 241, 241, 366, 366, 370, 370, 464, 464, 465, 465, 584, 584, 591, 591, 706, 706, 715, 715, 724, 724, 729, 729, 752, 752, 753, 753, 768, 768, 770, 770, 1026, 1026, 1028, 1028, 1107, 1107, 1112, 1112, 1115, 1115, 1116, 1116, 1149, 1149, 1155, 1155, 1166, 1166, 1168, 1168, 1289, 1289, 1289, 1289, 1470, 1470, 1470, 1470, 1562, 1562, 1565, 1565, 1661, 1661, 1669, 1669, 3320, 3320, 3326, 3326, 3503, 3503, 3507, 3507], "q = (1/2, 1/2, 1/2)": [28, 28, 36, 36, 47, 47, 56, 56, 69, 69, 91, 91, 99, 99, 115, 115, 120, 120, 152, 152, 156, 156, 165, 165, 167, 167, 176, 176, 181, 181, 188, 188, 206, 206, 243, 243, 363, 363, 363, 363, 461, 461, 464, 464, 574, 574, 580, 580, 708, 708, 717, 717, 730, 730, 738, 738, 751, 751, 752, 752, 776, 776, 777, 777, 1026, 1026, 1028, 1028, 1108, 1108, 1111, 1111, 1116, 1116, 1117, 1117, 1153, 1153, 1153, 1153, 1167, 1167, 1168, 1168, 1289, 1289, 1290, 1290, 1467, 1467, 1470, 1470, 1565, 1565, 1570, 1570, 1664, 1664, 1668, 1668, 3319, 3319, 3320, 3320, 3503, 3503, 3506, 3506], "q = (1/2, 1/2, 0)": [30, 30, 32, 32, 47, 47, 48, 48, 67, 67, 87, 87, 90, 90, 107, 107, 119, 119, 137, 137, 161, 161, 167, 167, 172, 172, 181, 181, 186, 186, 190, 190, 212, 212, 243, 243, 363, 363, 364, 364, 457, 457, 467, 467, 571, 571, 582, 582, 714, 714, 715, 715, 719, 719, 740, 740, 750, 750, 753, 753, 773, 773, 778, 778, 1026, 1026, 1028, 1028, 1106, 1106, 1113, 1113, 1116, 1116, 1117, 1117, 1151, 1151, 1154, 1154, 1167, 1167, 1168, 1168, 1289, 1289, 1291, 1291, 1468, 1468, 1470, 1470, 1566, 1566, 1570, 1570, 1662, 1662, 1674, 1674, 3313, 3313, 3328, 3328, 3503, 3503, 3506, 3506], "q = (1/2, 0, 1/2)": [32, 32, 37, 37, 48, 48, 57, 57, 65, 65, 94, 94, 97, 97, 116, 116, 119, 119, 150, 150, 156, 156, 164, 164, 168, 168, 176, 176, 179, 179, 188, 188, 213, 213, 240, 240, 361, 361, 365, 365, 461, 461, 464, 464, 574, 574, 580, 580, 708, 708, 718, 718, 729, 729, 738, 738, 751, 751, 752, 752, 775, 775, 777, 777, 1026, 1026, 1028, 1028, 1107, 1107, 1112, 1112, 1115, 1115, 1118, 1118, 1150, 1150, 1156, 1156, 1166, 1166, 1168, 1168, 1289, 1289, 1290, 1290, 1468, 1468, 1470, 1470, 1566, 1566, 1569, 1569, 1663, 1663, 1668, 1668, 3319, 3319, 3320, 3320, 3503, 3503, 3506, 3506]}, "dispersion_cm-1": {"(ζ, 0, 0)": {"ζ = 0": [0, 0, 0, 21, 24, 33, 46, 54, 56, 65, 72, 74, 90, 93, 97, 99, 107, "…", 3328, 3503, 3504, 3504, 3513], "ζ = 1/4*": [16, 28, 32, 35, 37, 49, 58, 60, 63, 64, 71, 79, 91, 99, 100, "…", 3329, 3502, 3503, 3506, 3509], "ζ = 1/2": [23, 25, 34, 35, 37, 43, 51, 58, 63, 67, 85, 86, 93, 94, 107, "…", 3329, 3502, 3504, 3505, 3506]}, "(0, ζ, 0)": {"ζ = 0": [0, 0, 0, 21, 24, 33, 46, 54, 55, 69, 71, 74, 88, 91, 93, 99, 108, "…", 3324, 3503, 3504, 3510, 3510], "ζ = 1/4*": [6, 10, 18, 19, 24, 37, 45, 54, 56, 66, 69, 72, 88, 92, 94, "…", 3323, 3503, 3504, 3510, 3510], "ζ = 1/2": [12, 12, 17, 17, 40, 40, 44, 44, 61, 61, 69, 69, 90, 90, 99, 99, 106, 106, 153, 153, 160, 160, 164, 164, 175, 175, 180, 180, 185, 185, "…", 1670, 1670, 3313, 3313, 3323, 3323, 3503, 3503, 3510, 3510]}, "(0, 0, ζ)": {"ζ = 0": [0, 0, 0, 21, 24, 33, 46, 54, 58, 65, 74, 82, 88, 90, 93, 99, 107, "…", 3327, 3503, 3504, 3504, 3511], "ζ = 1/4*": [15, 23, 29, 30, 36, 40, 46, 57, 58, 65, 84, 88, 92, 97, 98, "…", 3327, 3503, 3503, 3505, 3509], "ζ = 1/2": [27, 27, 34, 34, 46, 46, 58, 58, 60, 60, 94, 94, 99, 99, 107, 107, 110, 110, 141, 141, 151, 151, 162, 162, 172, 172, 176, 176, 187, 187, "…", 1669, 1669, 3320, 3320, 3326, 3326, 3503, 3503, 3507, 3507]}}, "density_of_states": {"bin_width_cm-1": 200, "percent_of_modes": [30, 7, 7, 15, 0, 19, 4, 7, 4, 0, 0, 0, 0, 0, 0, 0, 4, 4]}, "mean_frequency_cm-1": 885, "mean_frequency_by_element_cm-1": {"Hg": 80, "C": 971, "N": 695, "H": 1720}, "debye_temperature_of_the_mean_frequency_K": 1698, "widest_gap_cm-1": 1635, "branch_groups": [{"branches": 18, "range_cm-1": [0, 126], "kinetic_energy_percent": {"Hg": 53, "N": 42}}, {"branches": 18, "range_cm-1": [136, 253], "kinetic_energy_percent": {"N": 76, "Hg": 14}}, {"branches": 4, "range_cm-1": [361, 373], "kinetic_energy_percent": {"N": 81, "C": 15}}, {"branches": 4, "range_cm-1": [456, 477], "kinetic_energy_percent": {"N": 58, "H": 26, "C": 15}}, {"branches": 4, "range_cm-1": [571, 594], "kinetic_energy_percent": {"H": 85, "N": 14}}, {"branches": 12, "range_cm-1": [700, 754], "kinetic_energy_percent": {"N": 58, "H": 23, "C": 19}}, {"branches": 4, "range_cm-1": [767, 793], "kinetic_energy_percent": {"N": 56, "H": 30, "C": 14}}, {"branches": 4, "range_cm-1": [1023, 1030], "kinetic_energy_percent": {"N": 91}}, {"branches": 8, "range_cm-1": [1104, 1118], "kinetic_energy_percent": {"N": 86, "H": 12}}, {"branches": 8, "range_cm-1": [1146, 1172], "kinetic_energy_percent": {"N": 76, "H": 22}}, {"branches": 4, "range_cm-1": [1287, 1291], "kinetic_energy_percent": {"N": 100}}, {"branches": 4, "range_cm-1": [1466, 1472], "kinetic_energy_percent": {"C": 54, "N": 29, "H": 17}}, {"branches": 4, "range_cm-1": [1555, 1579], "kinetic_energy_percent": {"C": 70, "N": 16, "H": 14}}, {"branches": 4, "range_cm-1": [1660, 1677], "kinetic_energy_percent": {"H": 79, "N": 14}}, {"branches": 4, "range_cm-1": [3312, 3334], "kinetic_energy_percent": {"H": 94}}, {"branches": 4, "range_cm-1": [3502, 3513], "kinetic_energy_percent": {"H": 92}}], "zero_point_energy_meV_per_atom": 164.6, "vibrational_free_energy_meV_per_atom": {"50 K": 164, "100 K": 162, "200 K": 152, "298 K": 138, "600 K": 71, "1000 K": -61}, "vibrational_entropy_J_per_K_mol_atoms": {"50 K": 2.8, "100 K": 6.3, "200 K": 11.8, "298 K": 16.0, "600 K": 26.4, "1000 K": 36.3}, "isochoric_heat_capacity_J_per_K_mol_atoms": {"50 K": 3.7, "100 K": 6.4, "200 K": 9.5, "298 K": 12.0, "600 K": 17.6, "1000 K": 20.9}, "isochoric_specific_heat_at_298_K_J_per_g_K": 0.38, "mean_on_site_force_constant_N_per_m": {"Hg": 134, "C": 878, "N": 633, "H": 261}, "rms_displacement_along_one_axis_at_298_K_Å": null, "rms_displacement_along_one_axis_at_0_K_Å": null, "rms_displacement_by_axis_at_298_K_Å": null}, "structure": {"cell": {"a": 5.073, "b": 13.016, "c": 6.613, "beta": 104.12}, "sites": [["Hg", "4e", 0.0498, 0.0948, 0.031], ["C", "4e", 0.4349, 0.7218, 0.2381], ["N", "4e", 0.2422, 0.1726, 0.6271], ["N", "4e", 0.3063, 0.2265, 0.1504], ["N", "4e", 0.2864, 0.6347, 0.1874], ["N", "4e", 0.3406, 0.6828, 0.6942], ["N", "4e", 0.4519, 0.1193, 0.7199], ["H", "4e", 0.1215, 0.6406, 0.0631], ["H", "4e", 0.3904, 0.5675, 0.1956]], "relaxed_in": "r²SCAN+rVV10", "starting_structure": "a measured one from the Crystallography Open Database"}, "ground_state": {"method": "r²SCAN+rVV10", "program": "dft", "energy_above_hull_meV_per_atom": 256, "magnetic_order": "none"}, "notes_on_the_results": {"notes": ["No mode is imaginary at the wavevectors that were calculated. Between them the interpolation dips to 18i cm⁻¹ in a few modes, which is probably its own error. Calculated directly at q = (1/4, 0, −1/2), where it gave 17i, the lowest mode is 19 cm⁻¹. At its other dips, calculated directly, the lowest mode is 14 cm⁻¹ at q = (1/6, 0, −1/6).", "The mode of 12 cm⁻¹ at q = (0, 1/2, 0) is within the calculation's noise of zero, and so might be imaginary.", "The zone's boundary is listed only where a wave doubles the cell. The softest mode there has 72% of its kinetic energy on Hg and 24% on N, and moves the atoms mostly along c.", "The displacements are unsettled and may be far off, and the sums at 50 to 200 K are less sure than the rest, since they rest on the longest waves, which the interpolation makes too soft.", "The dispersion's lines are in the reciprocal axes of the conventional cell, and run from Γ up to the wave that doubles the primitive cell. A point with * is interpolated, which is least sure for the lowest branches, and can make a real mode imaginary. At ζ = 0 the longitudinal modes have their shift for that direction. Here the interpolation may well make the lowest modes too soft. Only the lowest and the highest modes are listed, and … stands for the rest."]}, "run_times": {"this_property": ["r²SCAN+rVV10 single point, 303 runs: from 11 s (36 atoms, 48 k-points) to 2.1 min (216 atoms, 6 k-points) on 16 vCPUs (Intel Xeon), summing to 3.6 h.", "r²SCAN DFPT permittivity and Born charges with their ground state (36 atoms, 24 k-points, further k-points of its own for the field's response): 29 s on 16 vCPUs (Intel Xeon).", "phonopy, phonon spectrum and thermal properties from given force constants (36 atoms): 13 s on 4 vCPUs (AMD EPYC).", "phonopy, phonon density of states from given force constants (36 atoms): 6 s on 4 vCPUs (AMD EPYC).", "phonopy, phonon dispersion from given force constants (36 atoms): 3 s on 4 vCPUs (AMD EPYC).", "Together these used 57 vCPU-hours."]}}